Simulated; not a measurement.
{"film": "amorphous In–Sn–Zn oxide (In:Sn:Zn = 3:1:2)", "defect": "an oxygen vacancy", "method": "Plane-wave PAW DFT in our DFT code, at the one k-point (¼, ¼, ¼) and at the film's own fixed lattice. r²SCAN found the structures, with the middle of a smooth cutoff at 330 eV in the searches and then at 540 eV. HSE06, DD-PBE0 and HISS are single points at those structures, at 510 eV. DD-PBE0 has 1/ε∞ = 0.251 of exact exchange, by the film's calculated ε∞, and HISS is a double range-separated hybrid. An even number of electrons was relaxed without spin, and then tested for a lower magnetic state in r²SCAN, but in the hybrids only at saddles with a narrow gap. \"HSE06, relaxed\" is no single point, but has each structure converged again in HSE06. At each charge DFT relaxed starting structures about the site, and for a full shell that stayed there a learned potential proposed more. The lowest form at the site was taken, which needn't be the lowest in the cell. Where hops were searched, it then settled, step by step, into any lower minimum that it reaches with its electrons kept, either over less than 0.2 eV or, if that minimum is no hop away, by a way no higher than its lowest hop. Values are for the settled form unless they say otherwise. A vacancy lies at that O site of the perfect film which is left over when all O are matched to those by the least movement, so it can move while trapped electrons stay on some of the same metals. An ionised one often settles at another site, and its main level then includes that move. Annealing, which wasn't done, would let an ionised one find lower sites and the glass close up further about it, and so raise its levels. Where no other start held two electrons, some moved metals or an O by 1 to 3 Å to make room for them, and how fast such a form arises is unknown. A formation energy has the Fermi level at the conduction edge, counts O from ½O₂ and H from ½H₂ at rest, and has Kumagai and Oba's correction for a charge's images. A level (q/q′) is the Fermi level at which those charges tie. Levels are counted from the same method's conduction edge in the perfect cell, with its atoms at rest, so a negative one is in the gap and a positive one in the band. A hop moves an O or H by over 1.5 Å to another site, or changes what an H is bonded to. It keeps any trapped electrons at every minimum and saddle on its way, and in r²SCAN has a barrier back of at least 0.15 eV. Its barrier is r²SCAN's highest saddle over the start, with no zero-point energy or correction for images. Where it has several, those within 0.1 eV of that one were tested too, and some lower ones, as where its prefactor is large. Its rate adds the waiting time over any of them that lengthens the wait by a quarter or more in some method. An untested one may still be the slowest. A rate is along that one way, and counts no time in any minimum but the start. A hop's end may fall further. A single hop may be undone, so these aren't the activation energies of diffusion. Rates are from harmonic transition-state theory with quantum modes and no thermal expansion, times Skodje and Truhlar's tunnelling factor for a parabolic barrier. A prefactor is one saddle's rate divided by exp(−barrier/kT), so it includes the zero-point energy, which the barrier leaves out. Every method's rate has r²SCAN's prefactor, in which any other mode within 15 cm⁻¹ of zero counts as 15. A site that has no such form, as one that traps nothing, has no value. A hop is a site's lowest of its sort in r²SCAN, even where the defect would sooner ionise. A site has no value where none of that sort was converged, and may have none where its search suggests a lower one, so those that have one needn't be typical. Nor has it one in a method in which the hop is shallow, with a filled level at its start or a counted saddle over the conduction edge or within 0.3 eV of it. Two sites of a cell that give the same values, as where they lead to one form, count once. Each quantity is over the sites that have it in all the methods shown, and a method that lacks over a fifth of its sites isn't shown. Sites are grouped by the metals about the vacant site, the hydroxyl's O or the hydride, and for a level about the O that was taken out.", "film's_making": "The film is modelled by 6 cubic and periodic cells of 145 atoms, with no surface and no hydrogen of their own. They're fully oxidised (In at +3, Sn at +4, Zn at +2), so no cation dopes them, and they have no carriers. A learned potential cooled each from a melt, at 30 K/ps from 1,900 to 700 K, at no pressure. Its cations began mixed at random, and cells so small can't show whether they would separate. r²SCAN relaxed the cells to zero pressure, though a cube keeps a shear stress, mostly of 1 to 2 GPa, and aged them: it put a vacancy (neutral, and +2) or a proton at each O, or a hydride beside each metal atom, relaxed, undid that and relaxed again, and kept forms that were over 0.04 eV lower with no O–O or metal–metal bond. A wider search can still find lower ones. A sputtered or ALD film isn't made so, and its structure may differ.", "known_errors": {"levels": "A random sample of defects was repeated, across some tens of amorphous oxides of In or Sn with various other cations. At the same structures, 34 r²SCAN levels differed in VASP by 0.03 eV, and 70 formation energies by 0.05 (root mean squares; 2 and 4% of the gap). From each method's conduction edge, 136 levels lay on average 0.53 eV higher in r²SCAN than in the RPA with G₀W₀'s edge, and 0.38 higher in HSE06 (20 and 14% of G₀W₀'s gap). DD-PBE0's and HISS's differed from the RPA's by 2 and 4% of it (root mean squares), though their gaps are 19 and 23% wider. None of those was a one-electron level, or that of a hydroxyl's own search. The following tests are of the same methods in amorphous In–Ga–Zn oxides, and not in this film. At 34 sites r²SCAN's search was repeated with twice the effort and another seed. Of their 60 forms, 49 kept their energy within 0.05 eV. Seven came out lower, by up to 0.4 eV (about 30% of r²SCAN's gap), and four higher, by up to 0.75. Forms in five compositions were relaxed again in cells eight times as large, in r²SCAN at the lower cutoff and with no new search. Some bare vacancies then gave their electrons to the band, and fell by 0.4 to 1.5 eV (30% of r²SCAN's gap or more), so the small cell can hold forms that a film wouldn't. They were all three neutral ones whose filled level lay within 0.3 eV of the conduction edge, three of 13 from there to 0.7, and seven of nine at +1 within 0.6, but none of 13 deeper forms. With electrons kept at the defect, 39 levels moved by 0.05 eV (root mean square; 4% of that gap), and 81 formation energies by 0.06, but 20 others, in which more than five atoms move over 0.5 Å, by 0.18 (15%). Where the ionised vacancy barely stays at its site, how far it settles depends on the search. ", "hops": "A random sample of defects was repeated, across some tens of amorphous oxides of In or Sn with various other cations. At the same structures, 55 r²SCAN barriers differed in VASP by 0.04 eV (root mean square; 5% of their mean). Against the RPA at the same structures, 227 barriers differed by 14% of their mean in r²SCAN, 8% in HSE06, 7% in DD-PBE0 and 18% in HISS (root mean squares). On average r²SCAN's were 7% lower, and HISS's 7% higher. The following tests are of the same methods in amorphous In–Ga–Zn oxides, and not in this film. At 34 sites r²SCAN's search was repeated with twice the effort and another seed. Of their 50 lowest barriers, 37 stayed within 0.05 eV. The rest moved by a median of 24%, and three several-fold, mostly as the defect began in another form. At the full cutoff and with opposite finite differences, 12 hops' r²SCAN prefactors moved by 0.08 of a decade (root mean square; 20%), but the harmonic approximation itself wasn't tested. Converged again in cells eight times as large, in r²SCAN at the lower cutoff, 61 barriers moved by 0.10 eV (root mean square; 12% of their mean), and most where the defect rearranges the film widely. Nine more had saddles whose filled level lay over r²SCAN's conduction edge or within 0.3 eV of it, and at least four of those ionised. Even with their electrons kept at the defect, the nine fell by 25% on average (17% in HSE06 at those structures), and two by over 75%. "}, "lab_check": {"levels": "Nothing that this method gives for defects in this film has been checked against measurements. Against six measured amorphous oxides with Sn or Mg, HSE06's gaps were on average 31% too narrow, and HISS's and DD-PBE0's 12 and 15% off (root mean squares). What follows is of the same method in oxides of In, Ga and Zn alone. We found no measured thermodynamic level or formation energy of this defect in an amorphous film, so those and their trends with composition are unchecked. In crystalline ZnO, each method makes the vacancy deep, with no stable +1 charge, as is observed. Its filled level's depth there was 32% (1.0 eV) less than its absorption peak's energy in HSE06, which misses our bar of 0.8 eV, and 9 to 11% less in DD-PBE0 and HISS. With no bar set, 53 neutral vacancies' filled levels in amorphous InGaZnO₄ were compared with the mean optical depths of states in two sorts of transistor, which were put down to vacancies only by comparison with DFT. On average HSE06's were 17 and 31% too shallow, DD-PBE0's 36 and 13% too deep, and HISS's within 15%. HSE06's gap of amorphous InGaZnO₄ is 21% under measured ones, and DD-PBE0's and HISS's are 8 to 9% over.", "hops": "Nothing that this method gives for defects in this film has been checked against measurements. Against six measured amorphous oxides with Sn or Mg, HSE06's gaps were on average 31% too narrow, and HISS's and DD-PBE0's 12 and 15% off (root mean squares). What follows is of the same method in oxides of In, Ga and Zn alone. We found no measured barrier or rate that is known to be this defect's, so these values are unchecked. Models of films' anneals and transistors' drift that were built on like calculations have missed their tests against measurements."}, "density_g/cm³": 6.55, "sites": "24 in 6 cells, each chosen at random, apart from its cell's others", "of_which_are_in_a_lower_form_of_their_cell,_to_which_the_defect_led,_and_needn't_be_typical": 4, "mean_gap_eV": {"r²SCAN": 1.0, "HSE06": 2.06, "DD-PBE0": 2.76, "HISS": 2.97, "HSE06, relaxed": 2.14}, "sites_that_trap_no_further_electrons_in_r²SCAN,_which_alone_searched_them": 2, "other_sites_by_their_stable_charge_at_the_conduction_edge,_before_any_hop": {"r²SCAN": {"+2": 22}, "HSE06": {"+2": 21, "0": 1}, "DD-PBE0": {"+2": 16, "0": 6}, "HISS": {"+2": 16, "0": 6}, "HSE06, relaxed": {"+2": 20}}, "sites_whose_lowest_way_out_found_in_r²SCAN_is_to_ionise,_by_charge": {"0": 22}, "the level (+2/0) from the conduction edge, in eV": {"sites": 20, "mean": {"r²SCAN": 0.67, "HSE06": 0.51, "DD-PBE0": 0.2, "HISS": 0.22, "HSE06, relaxed": 0.47}, "standard_deviation": {"r²SCAN": 0.24, "HSE06": 0.25, "DD-PBE0": 0.25, "HISS": 0.28, "HSE06, relaxed": 0.25}, "least": {"r²SCAN": 0.32, "HSE06": 0.19, "DD-PBE0": -0.12, "HISS": -0.27, "HSE06, relaxed": 0.15}, "most": {"r²SCAN": 1.15, "HSE06": 1.03, "DD-PBE0": 0.73, "HISS": 0.83, "HSE06, relaxed": 0.98}, "note": "It leaves out the 2 at which r²SCAN traps nothing, which probably lowers it. At 1 of the film's sites the form at charge 0 lies over 1 eV above another trap that its search found, and such sites raise the mean. At 8 of those 20 sites it rests on a form that is shallow in r²SCAN, with a filled level over the conduction edge or within 0.3 eV of it, and half or more of such forms ionised in a larger cell of an In–Ga–Zn oxide."}, "the level (+2/0) from the conduction edge once each charge has made the most downhill of its lowest few hops, if any, in eV": {"sites": 20, "mean": {"r²SCAN": 0.74, "HSE06": 0.59, "DD-PBE0": 0.29, "HISS": 0.3, "HSE06, relaxed": 0.55}, "standard_deviation": {"r²SCAN": 0.28, "HSE06": 0.29, "DD-PBE0": 0.29, "HISS": 0.31, "HSE06, relaxed": 0.29}, "least": {"r²SCAN": 0.41, "HSE06": 0.27, "DD-PBE0": -0.03, "HISS": -0.06, "HSE06, relaxed": 0.22}, "most": {"r²SCAN": 1.42, "HSE06": 1.33, "DD-PBE0": 1.03, "HISS": 1.18, "HSE06, relaxed": 1.3}, "note": "It leaves out the 2 at which r²SCAN traps nothing, which probably lowers it. At 1 of the film's sites the form at charge 0 lies over 1 eV above another trap that its search found, and such sites raise the mean. At 8 of those 20 sites it rests on a form that is shallow in r²SCAN, with a filled level over the conduction edge or within 0.3 eV of it, and half or more of such forms ionised in a larger cell of an In–Ga–Zn oxide."}, "the level (+2/0) from the conduction edge with both charges at the chosen site, before any settling elsewhere, in eV": {"sites": 21, "mean": {"r²SCAN": 0.39, "HSE06": 0.21, "DD-PBE0": -0.09, "HISS": -0.1}, "standard_deviation": {"r²SCAN": 0.24, "HSE06": 0.24, "DD-PBE0": 0.24, "HISS": 0.26}, "least": {"r²SCAN": -0.11, "HSE06": -0.32, "DD-PBE0": -0.62, "HISS": -0.7}, "most": {"r²SCAN": 0.94, "HSE06": 0.69, "DD-PBE0": 0.38, "HISS": 0.36}, "note": "It leaves out the 2 at which r²SCAN traps nothing, which probably lowers it. At 1 of the film's sites the form at charge 0 lies over 1 eV above another trap that its search found, and such sites raise the mean. At 8 of those 21 sites it rests on a form that is shallow in r²SCAN, with a filled level over the conduction edge or within 0.3 eV of it, and half or more of such forms ionised in a larger cell of an In–Ga–Zn oxide."}, "the formation energy at charge +2, in eV": {"sites": 22, "mean": {"r²SCAN": 2.03, "HSE06": 2.15, "DD-PBE0": 2.78, "HISS": 3.23, "HSE06, relaxed": 2.22}, "standard_deviation": {"r²SCAN": 0.49, "HSE06": 0.53, "DD-PBE0": 0.53, "HISS": 0.59, "HSE06, relaxed": 0.53}, "least": {"r²SCAN": 1.29, "HSE06": 1.36, "DD-PBE0": 1.99, "HISS": 2.28, "HSE06, relaxed": 1.45}, "most": {"r²SCAN": 2.98, "HSE06": 3.19, "DD-PBE0": 3.81, "HISS": 4.32, "HSE06, relaxed": 3.25}, "HSE06's_mean_by_the_metals": {"In2Sn": "1.74 at 3 sites", "In2SnZn": "2.19 at 3 sites", "In2Zn2": "2.00 at 5 sites", "In3Zn": "2.42 at 3 sites"}}, "the formation energy at charge 0, in eV": {"sites": 21, "mean": {"r²SCAN": 3.36, "HSE06": 3.15, "DD-PBE0": 3.18, "HISS": 3.66, "HSE06, relaxed": 3.15}, "standard_deviation": {"r²SCAN": 0.4, "HSE06": 0.38, "DD-PBE0": 0.39, "HISS": 0.43, "HSE06, relaxed": 0.38}, "least": {"r²SCAN": 2.82, "HSE06": 2.59, "DD-PBE0": 2.61, "HISS": 2.87, "HSE06, relaxed": 2.59}, "most": {"r²SCAN": 4.31, "HSE06": 4.0, "DD-PBE0": 4.02, "HISS": 4.39, "HSE06, relaxed": 4.0}, "note": "At 1 of the film's sites the form at charge 0 lies over 1 eV above another trap that its search found, and such sites raise the mean. At 9 of those 21 sites it rests on a form that is shallow in r²SCAN, with a filled level over the conduction edge or within 0.3 eV of it, and half or more of such forms ionised in a larger cell of an In–Ga–Zn oxide."}, "the trapped electrons' Kohn–Sham level, where it's the highest filled one, at charge 0, from the conduction edge, in eV": {"sites": 21, "mean": {"r²SCAN": -0.37, "HSE06": -0.88, "DD-PBE0": -1.53, "HISS": -1.34, "HSE06, relaxed": -1.01}, "standard_deviation": {"r²SCAN": 0.3, "HSE06": 0.41, "DD-PBE0": 0.43, "HISS": 0.52, "HSE06, relaxed": 0.34}, "least": {"r²SCAN": -0.86, "HSE06": -1.51, "DD-PBE0": -2.18, "HISS": -2.12, "HSE06, relaxed": -1.56}, "most": {"r²SCAN": 0.11, "HSE06": -0.19, "DD-PBE0": -0.8, "HISS": -0.43, "HSE06, relaxed": -0.41}, "note": "It leaves out any site whose level is buried in the valence band in one of these methods, and so may be too shallow. At 9 of those 21 sites it rests on a form that is shallow in r²SCAN, with a filled level over the conduction edge or within 0.3 eV of it, and half or more of such forms ionised in a larger cell of an In–Ga–Zn oxide."}, "the barrier of the lowest hop found at charge +2 (the vacancy moves), in eV": {"sites": 24, "mean": {"r²SCAN": 0.64, "HSE06": 0.66, "DD-PBE0": 0.66, "HISS": 0.72}, "standard_deviation": {"r²SCAN": 0.3, "HSE06": 0.32, "DD-PBE0": 0.33, "HISS": 0.4}, "least": {"r²SCAN": 0.21, "HSE06": 0.19, "DD-PBE0": 0.19, "HISS": 0.07}, "most": {"r²SCAN": 1.42, "HSE06": 1.46, "DD-PBE0": 1.47, "HISS": 1.59}, "HSE06's_mean_by_the_metals": {"In2Sn": "0.54 at 3 sites", "In2SnZn": "0.43 at 3 sites", "In2Zn2": "0.77 at 5 sites", "In3Zn": "0.65 at 3 sites"}}, "log10 of the rate per second of the lowest hop found at charge +2 (the vacancy moves), at 100 °C": {"sites": 24, "mean": {"r²SCAN": 4.4, "HSE06": 4.2, "DD-PBE0": 4.1, "HISS": 3.4}, "standard_deviation": {"r²SCAN": 4.1, "HSE06": 4.3, "DD-PBE0": 4.3, "HISS": 5.2}}, "log10 of the rate per second of the lowest hop found at charge +2 (the vacancy moves), at 250 °C": {"sites": 24, "mean": {"r²SCAN": 6.9, "HSE06": 6.7, "DD-PBE0": 6.7, "HISS": 6.2}, "standard_deviation": {"r²SCAN": 3.0, "HSE06": 3.1, "DD-PBE0": 3.1, "HISS": 3.7}, "note": "At 1 of the 24 sites the hop is too fast for the theory in some method, and the mean takes its formula's rate all the same, up to kT/h."}, "log10 of the rate per second of the lowest hop found at charge +2 (the vacancy moves), at 400 °C": {"sites": 24, "mean": {"r²SCAN": 8.3, "HSE06": 8.1, "DD-PBE0": 8.1, "HISS": 7.7}, "standard_deviation": {"r²SCAN": 2.4, "HSE06": 2.5, "DD-PBE0": 2.5, "HISS": 2.9}, "note": "At 1 of the 24 sites the hop is too fast for the theory in some method, and the mean takes its formula's rate all the same, up to kT/h."}, "the barrier of the lowest hop found at charge 0 (the vacancy moves), in eV": {"sites": 6, "mean": {"DD-PBE0": 1.67}, "standard_deviation": {"DD-PBE0": 0.91}, "least": {"DD-PBE0": 0.58}, "most": {"DD-PBE0": 3.04}, "note": "In r²SCAN the defect would probably ionise first at 6 of them, and the hop is shallow at 6 of them, where a larger cell would probably lower its barrier."}, "log10 of the rate per second of the lowest hop found at charge 0 (the vacancy moves), at 100 °C": {"sites": 6, "mean": {"DD-PBE0": -8.8}, "standard_deviation": {"DD-PBE0": 11.9}}, "log10 of the rate per second of the lowest hop found at charge 0 (the vacancy moves), at 250 °C": {"sites": 6, "mean": {"DD-PBE0": -2.4}, "standard_deviation": {"DD-PBE0": 8.4}}, "log10 of the rate per second of the lowest hop found at charge 0 (the vacancy moves), at 400 °C": {"sites": 6, "mean": {"DD-PBE0": 1.2}, "standard_deviation": {"DD-PBE0": 6.5}}}